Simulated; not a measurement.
{"formula": "BaRhZn2", "space_group": "R3m", "property": "Bader charges", "method": {"name": "r²SCAN, with Bader's analysis of the density", "program": "our DFT code", "known_error": "In our tests on over 100 crystals, our DFT code's and VASP's mean charges of an element differed by 0.01 e in the median, and by about 0.3 e at most, in perchlorates, where our DFT code's match a calculation with all the electrons."}, "notes": ["Sites are numbered by element in the order of the structure's list, and are given only where an element's atoms differ by 0.05 e or more.", "A Bader charge is not an oxidation state: in a salt it's usually smaller, and in an alloy it also counts how the atoms share the space.", "Our own script averages the atoms' charges, and gives any maximum of the density on a bond between two like atoms of a non-metal or metalloid to those atoms.", "Electrons between the atoms, as in an electride, count as an atom's unless the density has a maximum there."], "values": {"mean_charges_e": {"Ba": 1.18, "Rh": -1.09, "Zn": -0.05}, "charges_of_unlike_sites_e": {"Zn1": 0.02, "Zn2": -0.12}, "mean_basin_volumes_Å3": {"Ba": 30.5, "Rh": 25.8, "Zn": 19.1}}, "structure": {"cell": {"a": 4.389, "c": 16.976}, "sites": [["Ba", "3a", 0, 0, 0], ["Rh", "3a", 0, 0, 0.1865], ["Zn", "3a", 0, 0, 0.5139], ["Zn", "3a", 0, 0, 0.8136]], "relaxed_in": "r²SCAN", "starting_structure": "a calculated one from the Alexandria database"}, "ground_state": {"method": "r²SCAN", "program": "our DFT code", "energy_above_hull_meV_per_atom": 15, "magnetic_order": "none"}, "run_times": {"this_property": ["Our DFT code, r²SCAN single point with Bader charges (4 atoms, 2,560 k-points): 42 s on 4 vCPUs (AMD EPYC)."]}}